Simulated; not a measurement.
{"formula": "K2Ca2(CO3)3", "space_group": "R3", "property": "band gap under pressure", "method": {"name": "r²SCAN, from cells of slightly less and more volume with the shape and atoms relaxed, at 0 K", "program": "dft", "known_error": "In our tests of r²SCAN on nine mostly stiff crystals without moments, the gap's dE/d ln V was on average 1.0 eV from the measured one and its dE/dP 7 meV per GPa, though a soft crystal's error per GPa can be many times that."}, "notes": ["The remaining notes are on the crystal's structure and ground state.", "The gap in r²SCAN is typically 20 to 30% too narrow, by our tests."], "values": {"gap_slope_with_pressure_meV_per_GPa": 110, "gap_slope_with_log_volume_eV": -5.53, "least_direct_gap_slope_with_log_volume_eV": -5.53, "hydrostatic_bulk_modulus_GPa": 50.1}, "structure": {"cell": {"a": 13.024, "c": 8.598}, "sites": [["K", "3a", 0, 0, 0], ["K", "9b", 0.0175, 0.4361, 0.7522], ["Ca", "3a", 0, 0, 0.4236], ["Ca", "9b", 0.0603, 0.6033, 0.3038], ["C", "9b", 0.141, 0.668, 0.9262], ["C", "9b", 0.1945, 0.474, 0.4108], ["O", "9b", 0.0042, 0.7286, 0.1714], ["O", "9b", 0.0364, 0.2404, 0.7752], ["O", "9b", 0.0735, 0.8538, 0.3718], ["O", "9b", 0.1615, 0.0673, 0.6064], ["O", "9b", 0.1623, 0.0836, 0.2345], ["O", "9b", 0.2013, 0.7453, 0.515]], "relaxed_in": "r²SCAN", "starting_structure": "a measured one from the Crystallography Open Database"}, "ground_state": {"method": "r²SCAN", "program": "dft", "energy_above_hull_meV_per_atom": 7, "band_gap_eV": 5.54, "magnetic_order": "none"}, "notes_on_the_results": {"notes": ["With 2% less and more volume (steps of 0.02 in ln V), and the shape and atoms relaxed, the pressure changes by +1.05 and −0.95 GPa, which is a bulk modulus of 50.1 GPa. Each 1% of volume changes a by 0.36% and c by 0.28%.", "The r²SCAN gap changes by +110 meV when squeezed and by −111 meV when stretched, so dE/d ln V is −5.53 eV and dE/dP is 110.5 meV per GPa.", "The gap stays direct, so the least direct gap has nearly the same slope."]}, "run_times": {"this_property": ["r²SCAN relaxation in a fixed cell, 5 runs (32 atoms, 5×5×5 k-mesh): from 28 s (3 steps) to 44 s (5 steps) on 16 vCPUs (AMD EPYC), summing to 3.0 min.", "r²SCAN single point with band energies, 3 runs (32 atoms, 3×3×3 k-mesh, bands at 28 k-points): 15 to 18 s each on 16 vCPUs (AMD EPYC), summing to 49 s.", "Together these used 62 vCPU-minutes."]}}